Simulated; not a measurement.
{"formula": "CuGa0.75B0.25Se2", "space_group": "I-42d", "property": "random alloy", "of": {"alloy": "CuGa1-xBxSe2", "x": 0.25}, "method": {"name": "r²SCAN on a special quasirandom cell of 96 atoms, at 0 K and without the entropy of mixing; the gap is HSE06's without spin–orbit coupling, self-consistent on one k-point, plus what a dense mesh adds in the end members, and with degenerate band edges averaged", "program": "The DFT code, and icet 4.0 for the arrangement", "known_error": "In our tests on 14 alloys of tetrahedral semiconductors, the gap (with spin–orbit coupling, where that was calculated) was on average 0.2 eV narrower than the measured one (mostly at low temperature); and outside the nitrides the bowing was on average 0.1 eV off, and usually too small."}, "notes": ["The gap with spin–orbit coupling is HSE06's, less the 0.03 eV that the coupling takes from the end members' gaps in r²SCAN, in proportion.", "The distances are means over each shared site's 4 nearest atoms."], "values": {"band_gap_eV": 1.63, "band_gap_with_spin_orbit_eV": 1.6, "gap_type": "direct", "valence_top_at": "Γ", "conduction_bottom_at": "Γ", "bowing_at_this_x_eV": 0.91, "end_members_gaps_in_this_structure_eV": {"CuGaSe2": 1.35, "CuBSe2": 2.39}, "mixing_energy_meV_per_atom": 17.8, "interaction_parameter_eV_per_shared_site": 0.381, "formation_energy_eV_per_atom": -0.46, "density_g_per_cm3": 5.6, "volume_Å3_per_atom": 20.51, "volume_above_vegards_law_percent": 0.0, "mean_nearest_neighbour_distances_Å": {"Ga–Se": 2.42, "B–Se": 2.12}}, "structure": {"cell": {"a": 5.52, "c": 10.771}, "sites": [["Cu", "4a", 0, 0, 0], [{"Ga": 0.75, "B": 0.25}, "4b", 0, 0, 0.5], ["Se", "8d", 0.2587, 0.25, 0.125]], "relaxed_in": "r²SCAN", "starting_structure": "one between the relaxed CuGaSe2 and CuBSe2, both begun in the structure of CuGaSe2, which is a measured one from the Crystallography Open Database"}, "ground_state": {"method": "r²SCAN", "program": "dft", "energy_above_hull_meV_per_atom": 31}, "notes_on_the_results": {"notes": ["Two conduction states at Γ cross in this series. One is zinc blende's s-like state, which is the lower of the two in CuGaSe2. The cations' order folds the other to Γ from zinc blende's zone boundary, and it's the lower in CuBSe2, whose least gap needn't be at Γ. This cell's edge is the s-like one, by an unfolding of its semilocal levels onto zinc blende, with the shift that HSE06 gives them in the end members. The bowing is taken between the end members' HSE06 gaps to that same state, which are 1.35 eV in CuGaSe2 and 3.17 in CuBSe2.", "Among measured and predicted phases the hull is of CuGaSe2 (I-42d), Cu2GaSe3 (Cc) and BSe (C2/m), and lies 13 meV per atom below the end members in this structure, from which the mixing energy is taken.", "The structure is the supercell's average, in CuGaSe2's symmetry, and the atoms lie up to 0.35 Å from its sites. A learned potential took the relaxation's first steps, and DFT finished it.", "The formation energy is relative to fcc Cu, α-Ga, α-rhombohedral B and trigonal Se."]}, "run_times": {"this_property": ["r²SCAN single point, 3 runs (8 atoms): from 16 s (75 k-points, spin-polarised) to 24 s (256 k-points) on 4 vCPUs (Intel Xeon), summing to 56 s.", "r²SCAN relaxation (8 atoms, 5×5×5 k-mesh, 5 steps): 35 s on 4 vCPUs (Intel Xeon).", "r²SCAN single point with band energies, 2 runs (8 atoms, 147 k-points): 11 s (bands at 3 k-points) and 34 s (bands at 90 k-points) on 4 vCPUs.", "The learned potential PET-MAD, first guess at the structure, which DFT may not use (8 atoms): 9 s on 4 vCPUs (AMD EPYC).", "r²SCAN single point, 5 runs (8 atoms): from 10 s (96 k-points) to 14 s (288 k-points) on 4 vCPUs, summing to 61 s.", "r²SCAN relaxation, 2 runs (8 atoms, 75 k-points): 10 s (5 steps) and 10 s (6 steps) on 4 vCPUs (Intel Xeon).", "r²SCAN relaxation (96 atoms, 2×2×2 k-mesh, 4 steps): 73 s on 16 vCPUs (AMD EPYC).", "r²SCAN single point with band energies, 4 runs (8 atoms): from 7 s (75 k-points, bands at 3 k-points) to 15 s (75 k-points, bands at 61 k-points) on 4 vCPUs (Intel Xeon), summing to 36 s.", "r²SCAN single point with band energies (96 atoms, 1 k-point, bands at 1 k-point): 14 s on 16 vCPUs (AMD EPYC).", "The learned potential PET-MAD, relaxations of the shaken end members, with the choice of their supercell (96 atoms): 48 s on 4 vCPUs (AMD EPYC).", "HSE06 single point with band energies, 4 runs (8 atoms, bands at 3 k-points): from 9 s (75 k-points) to 17 s (12 k-points) on 16 vCPUs, summing to 57 s.", "icet and the learned potential PET-MAD, search for a special quasirandom structure, and its relaxation to start DFT from (96 atoms): 52 s on 4 vCPUs (AMD EPYC).", "r²SCAN+SOC single point with band energies, 2 runs (8 atoms, 12 k-points, bands at 3 k-points): 15 to 20 s each on 4 vCPUs (Intel Xeon).", "HSE06 single point with unfolded bands (96 atoms, 1 k-point, bands at 1 k-point): 24 min on 32 vCPUs (Intel Xeon).", "HSE06 single point with unfolded bands, 2 runs (8 atoms, 12 k-points, bands at 2 k-points): 66 to 84 s each on 16 vCPUs (Intel Xeon).", "r²SCAN single point with unfolded bands, 3 runs (bands at 2 k-points): from 2 s (8 atoms, 12 k-points) to 7.2 min (96 atoms, 1 k-point) on 16 vCPUs (Intel Xeon), summing to 7.5 min.", "Together these used 17 vCPU-hours.", "Its runs, timed or not, include those on its pure end members."]}}